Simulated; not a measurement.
{"film": "amorphous Ga–Zn oxide (Ga:Zn = 5:1)", "defect": "one added H", "method": "Plane-wave PAW DFT in VASP 6.6.1, with the potentials In_d, Ga_d_GW, Zn, O and H, at 450 eV, in a periodic amorphous cell of about 72 metal atoms, made self-consistent at the one k-point (¼, ¼, ¼). Each run begins with a rough one in PBEsol, which in a charged cell gives a BRMIX warning, as it starts from neutral atoms. Every run is a single point at a structure that r²SCAN relaxed in our DFT code, in a cell that a learned potential had quenched. A defect's structure is a minimum from a search about one site. It needn't be the lowest there, nor its charge the stable one. The cell has one defect for about 100 O, and a uniform background cancels any charge. Its O are matched to the perfect film's by the least movement, which also names any vacant site, and a distance from the defect is from the nearest of that site and its H. r²SCAN and LAK are meta-GGAs, and HSE06 is a screened hybrid. A quadrupole coupling, as NMR sees it, is C_Q = eQV_zz/h, where V_zz is the largest principal value in size of the electric field gradient at the nucleus, with the atoms at rest and no spin. η is that tensor's asymmetry, from 0 to 1, and near 1 the sign of C_Q means little. Q is 2.85783 for ²H, −25.58 for ¹⁷O, 772 for ¹¹⁵In, 107 for ⁷¹Ga and 122 for ⁶⁷Zn, in mb (Pyykkö, Mol. Phys. 116, 1328, 2018), the last good to 8%. The cores are frozen, so their polarisation is left out. The atoms described are any H, any hydroxyl's O, the nearest metal to any H on metal and, where electrons are trapped, the nearby metal or pair of metals whose spheres gain most s electrons in r²SCAN. Beside an H, those must also match the metals that hold the electrons in our DFT code. If that leaves no O or no metal, the most changed one is added, which is that within 4 Å whose 1s level the defect moves most, up or down. In, Ga and Zn count as bonded to O within 2.65, 2.35 and 2.5 Å, and to H within 2.45, 2.2 and 2.25, and H to O within 1.3.", "film's_making": "The film is modelled by 8 cubic, periodic and stoichiometric cells of 174 atoms, with no surface and no hydrogen of their own. A learned potential cooled each from a melt, at 10 K/ps from 1,900 to 700 K, at no pressure. r²SCAN relaxed the cells to zero pressure, though a cube keeps a shear stress of about 1 GPa, and aged them: it put a vacancy (neutral, and +2) or a proton at each O, or a hydride beside each metal atom, relaxed, undid that and relaxed again, and kept any form that was over 0.04 eV lower with no O–O or metal–metal bond. A wider search can still find lower ones. A sputtered or ALD film isn't made so, and its structure may differ.", "known_errors": "Against PySCF's r²SCAN with all electrons in 11 small molecules, the gradients at In, Ga and Zn were on average 10 to 12% too small with the usual potentials, and 2 to 4% with semicore ones, which free the next s and p shells. With either they were about 4% too small at O, and 3% too large at H. In four cells of amorphous InGaZnO₄, semicore potentials raised In's by 10%, Ga's by 9% and Zn's by 4%. No value here is corrected for that. In five defects' cells with the usual potentials, a cutoff of 600 eV or four k-points moved an element's in r²SCAN by under 1% on average. No larger cell was tried, and no second code has repeated a film.", "lab_check": "Against seven measured couplings of Zn, Ga and O in crystalline oxides and hydroxides, r²SCAN's median miss was 20%, which misses our bar of 15%, LAK's 20% and HSE06's 18%. r²SCAN's were 20 to 26% too small at three Ga, 43% at the one Zn, and up to 17% too large at three O. With semicore potentials, which we tried afterwards, its median miss was 18%. We found none at In or H, or in a film.", "series": "Quadrupole couplings: added H atoms in amorphous Ga–Zn oxide (Ga:Zn = 5:1)", "cell": {"name": "cell 2, site 131", "atoms_with_no_defect": "Ga60 Zn12 O102", "side_Å": 12.89, "film's_density_g/cm³": 5.2}, "charge": "−1", "hydrogen_is": "a hydroxyl", "atoms_within_4_Å_of_the_defect_or_described_below,_by_their_numbers_in_this_cell,_xyz_in_Å": "H 174: 0.00 0.00 0.00; O 98: -0.74 0.31 -0.55; O 138: 1.35 0.73 1.50; O 133: -1.58 0.40 1.87; Ga 59: -0.07 1.79 -1.74; Ga 11: -1.80 -1.39 1.28; O 172: 1.71 1.46 -1.35; Ga 44: -1.65 -0.73 -1.93; O 102: -0.17 -1.74 2.05; Ga 34: -1.95 1.80 0.72; Ga 41: 0.15 -0.03 2.84; O 87: -2.17 -1.94 -0.46; O 97: -0.81 2.87 -0.36; O 173: 2.58 -1.48 -0.98; Zn 61: 1.43 2.59 1.17; Ga 17: 3.04 0.28 -0.96; O 131: -0.33 -1.86 -2.58; O 139: -1.16 0.85 -2.93; Zn 60: 1.27 -2.75 -1.72; Ga 27: 3.09 0.41 2.10", "about_this_form": ["Its H is bonded as at charge +1, and metals nearby trap the two further electrons. Except in Ga-rich films with no In, such forms nearly always lie over their site's form at +1 in HSE06, even with the Fermi level at the conduction edge."], "nuclei": [{"nucleus": "²H of atom 174", "is": "a hydroxyl's H", "neighbours_(and_how_many_O_each_metal_has)": "nearest O at 0.974 and 2.14 Å; its O has Ga at 1.96 Å (5 O), Ga at 2.02 Å (5 O), Ga at 2.30 Å (5 O)", "C_Q_MHz": {"r²SCAN": 0.267, "LAK": 0.266, "HSE06": 0.268}, "η": {"r²SCAN": 0.02, "LAK": 0.03, "HSE06": 0.02}}, {"nucleus": "¹⁷O of atom 98", "is": "a hydroxyl's O", "neighbours_(and_how_many_O_each_metal_has)": "Ga at 1.96 Å (5 O), Ga at 2.02 Å (5 O), Ga at 2.30 Å (5 O); H at 0.974 Å", "from_the_defect_Å": 0.97, "in_the_perfect_film": "Ga at 1.89 Å (5 O), Ga at 2.00 Å (5 O), Ga at 2.06 Å (5 O), Ga at 2.10 Å (5 O)", "moved_from_there_Å": 0.63, "in_the_perfect_film_in_r²SCAN": {"C_Q_MHz": 3.06, "η": 0.3}, "C_Q_MHz": {"r²SCAN": -6.89, "LAK": -7.13, "HSE06": -6.85}, "η": {"r²SCAN": 0.35, "LAK": 0.32, "HSE06": 0.36}}, {"nucleus": "⁷¹Ga of atom 41", "is": "a metal with a share of the trapped electrons", "neighbours": "O at 1.90, 1.95 and 2.02 Å; nearest metal Ga at 2.48 Å", "from_the_defect_Å": 2.84, "in_the_perfect_film": "O at 1.81, 1.83, 1.87 and 1.89 Å; nearest metal Ga at 2.71 Å", "moved_from_there_Å": 0.29, "s_electrons_gained_in_r²SCAN": 0.15, "in_the_perfect_film_in_r²SCAN": {"C_Q_MHz": 30.4, "η": 0.34}, "C_Q_MHz": {"r²SCAN": -35.5, "LAK": -36.8, "HSE06": -37.1}, "η": {"r²SCAN": 0.56, "LAK": 0.54, "HSE06": 0.54}}], "other_atoms_within_4_Å": {"columns": "the atom (and its neighbours), its distance from the defect in Å, C_Q in MHz in the perfect film in r²SCAN, the same here in r²SCAN, LAK and HSE06, and η here in r²SCAN", "rows": ["O 138 (Ga2Zn) 2.14 5.61 3.84 3.62 4.00 0.24", "O 133 (Ga3, was Ga4) 2.48 2.22 5.14 4.95 5.21 0.32", "Ga 59 (5 O) 2.50 -18.8 12.8 12.8 13.3 0.19", "Ga 11 (4 O, was 5 O) 2.61 -17.2 -20.4 -20.3 -21.1 0.46", "O 172 (Ga3, was Ga2Zn) 2.62 5.30 4.26 3.95 4.47 0.60", "Ga 44 (5 O) 2.65 14.3 18.9 19.1 19.4 0.25", "O 102 (Ga2Zn) 2.69 5.44 4.01 3.76 4.15 0.92", "Ga 34 (5 O) 2.75 6.0 -9.6 -9.8 -9.8 0.80", "O 87 (Ga3) 2.95 4.68 5.45 5.13 5.65 0.58", "O 97 (Ga3) 3.00 3.93 4.37 4.11 4.57 0.27", "O 173 (Ga2Zn) 3.13 5.18 5.23 4.79 5.44 0.41", "Zn 61 (3 O, was 4 O) 3.18 44.0 45.2 45.9 46.1 0.63", "Ga 17 (4 O) 3.20 10.8 15.4 15.5 15.9 0.64", "O 131 (Ga2Zn) 3.20 5.29 5.13 4.85 5.28 0.26", "O 139 (Ga3) 3.26 4.38 4.52 4.19 4.71 0.39", "Zn 60 (5 O, was 4 O) 3.48 16.6 15.0 15.4 15.2 0.22", "Ga 27 (4 O) 3.76 -20.5 -24.8 -24.7 -26.0 0.37"]}, "run_times": ["r²SCAN ground state, with core levels and field gradients, in VASP, 2 runs (174 to 175 atoms): 378 to 493 s each on 16 vCPUs (AMD EPYC, Intel Xeon).", "LAK ground state, with core levels and field gradients, in VASP (175 atoms): 678 s on 16 vCPUs (Intel Xeon).", "HSE06 ground state, with core levels and field gradients, in VASP (175 atoms): 4,413 s on 16 vCPUs (AMD EPYC)."]}